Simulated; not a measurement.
{"formula": "AlICl6", "space_group": "P2_1", "property": "point defect", "of": {"defect": "Ti on Al's site"}, "method": {"name": "r²SCAN+rVV10 supercell at one k-point, searched from several starting structures in PBEsol, corrected for its size, and set against HSE06's band edges", "program": "VASP 6.6.1, with our DFT code for the band edges and the permittivity, and pydefect 0.10.1 for the correction", "known_error": "Twenty donors' levels were 0.15 eV from measured ones on average, but the seven deeper than 0.1 eV were 0.4 off and the worst 1.4; formation energies were 0.5 eV off for Schottky and Frenkel pairs, nearly all in halides, and a like calculation of neutral oxygen vacancies was 0.8 eV off."}, "notes": ["The remaining notes are on the crystal's structure and ground state.", "The gap of a halide in r²SCAN+rVV10 is typically 25 to 35% too narrow, by our tests.", "With spin–orbit coupling a gap in r²SCAN+rVV10 is usually too narrow, so it needn't be nearer the real one than the gap without."], "caution": "Some of these results are doubtful; see the notes after them.", "values": {"host_band_gap_eV": 3.42, "stable_charges": [1, -1], "transition_levels": [{"charges": "+1/-1", "above_valence_band_eV": 1.58, "below_conduction_band_eV": 1.84}], "formation_energy_with_fermi_level_at_valence_band_top_eV": {"+1": -0.06, "0": 1.69, "-1": 3.11}, "formation_energy_with_fermi_level_in_mid_gap_eV": 1.4, "growth_for_these_energies": {"chemical_potentials_from_elements_at_0_K_eV": {"Ti": -9.01, "Al": -7.06}, "in_equilibrium_with": ["the phases into which the crystal would decompose, in its place", "I₂ gas at 1000 K and 1 bar", "solid AlCl₃ from the Materials Project", "solid TiCl₄ (structure by analogy)"]}, "capture_of_a_carrier": {"charge_before": 0, "captures": "hole", "zero_phonon_line_eV": 1.75, "relaxation_energy_eV": 1.71, "mean_phonon_energy_meV": null, "huang_rhys_factor": null, "classical_barrier_to_nonradiative_capture_eV": null, "emission_peak_if_radiative_eV": null, "emission_width_at_300_K_eV": null}}, "structure": {"cell": {"a": 6.052, "b": 10.849, "c": 6.981, "beta": 97.88}, "sites": [["Al", "2a", 0.0867, 0, 0.0215], ["I", "2a", 0.4856, 0.3422, 0.3062], ["Cl", "2a", 0.1888, 0.1272, 0.8224], ["Cl", "2a", 0.1932, 0.8138, 0.9521], ["Cl", "2a", 0.1998, 0.04, 0.315], ["Cl", "2a", 0.2005, 0.3868, 0.4915], ["Cl", "2a", 0.2778, 0.4924, 0.0007], ["Cl", "2a", 0.3053, 0.714, 0.4681]], "relaxed_in": "r²SCAN+rVV10", "starting_structure": "a measured one from the Crystallography Open Database"}, "ground_state": {"method": "r²SCAN+rVV10", "program": "our DFT code", "energy_above_hull_meV_per_atom": 9, "magnetic_order": "none"}, "notes_on_the_results": {"notes": ["Charges from +1 to −1 were calculated, in a supercell of 48 atoms whose images lie 9.8 Å apart. There, at one k-point, VASP relaxed eleven defect structures with PBEsol, and then, with r²SCAN+rVV10, the best at each charge that the defect held. A relaxation stops, often at its first step in the second functional, once it is predicted to gain under 4 meV more in the first or 8 meV in the second, and that gain is counted. One that runs out of steps may have up to 50 meV left. The size correction (after Kumagai and Oba) uses a static permittivity of 4.1 to 7.1 by axis.", "Aligned by the mean electrostatic potential, HSE06's valence-band top lies 0.61 eV below r²SCAN+rVV10's, and its conduction-band bottom 0.29 eV above r²SCAN+rVV10's, whose gap is 2.52 eV with the supercell's settings. These values leave out spin–orbit coupling, which narrows the ground state's gap by 0.12 eV. Unless it is said below, a deep level stays put while those edges move, so its depth changes by that edge's shift.", "The level (+1/−1) takes more than one electron at once (negative U), and there the charge 0 lies 0.17 eV higher.", "At a charge of +1, it has 4 Cl at 2.16 to 2.22 Å, where Al had 4 Cl at 2.11 to 2.19 Å. At a charge of −1, it has 5 Cl at 2.19 to 2.56 Å, where Al had 4 Cl at 2.11 to 2.19 Å, and lies 0.4 Å off the site, and 2 Cl atoms have moved 1.5 to 2.0 Å off their sites.", "By these energies the crystal can't form from Cl₂ and I₂ at 1000 K and 1 bar (−1.20 eV for Cl and −1.06 eV for I), so, of the growths that its competing phases allow, the one that needs the least of those gases is taken, whether or not it is the best. These energies put the crystal 9 meV per atom above its competing phases, which is within the functional's error, so the chemical potentials are those at which those phases coexist.", "At a charge of 0 the defect can capture a hole from the valence-band top, which frees 1.75 eV. The atoms then rearrange, by 19.2 amu^½ Å in mass-weighted distance, and give 1.71 eV to phonons, so the emission peaks at 0.04 eV. An atom moves by 1.5 Å or more, so that distance is too long if a like site lies nearer. By the forces that set off that motion, the phonons' mean energy is 4 meV, and so the Huang–Rhys factor is 473. That makes the band 0.19 eV wide at half its height in the cold, and 0.70 eV at 300 K. The two states' parabolas cross 0.00 eV up, which is the classical barrier to capture without light. Any error in HSE06's gap passes into these energies. This capture is at the level (+1/0), 1.75 eV above the valence-band top and 1.67 eV below the conduction-band bottom. That isn't among the levels above, since the state at a charge of 0 misses being stable by 0.17 eV where it comes nearest. In that state, with one unpaired electron and 69% of the atoms' spin on one I and one Cl, it has 5 Cl at 2.22 to 2.51 Å, where Al had 4 Cl at 2.11 to 2.19 Å, and lies 0.4 Å off the site, and 2 Cl atoms have moved 1.6 to 1.9 Å off their sites. One pair of parabolas doesn't describe so long a move, so the phonons' energy, the Huang–Rhys factor and the barrier can't be trusted. The hole is taken from its band's edge, though by this method it first traps itself in this crystal, by perhaps 0.22 eV, which would lower the zero-phonon line by as much. By these energies so much of what the capture frees goes to phonons that it would hardly give light, so its peak and width are only for information. In our tests in GaN, this method's emission peaks were 0.15 to 0.9 eV too low.", "At a charge of −1 at least one starting structure didn't settle, or rearranged the whole cell, and is left out. Where Ti has a partly filled d or f shell, its levels are less sure, since r²SCAN misplaces such a shell.", "With the Fermi level less than 0.06 eV above the valence-band top, or less than 0.31 eV below the conduction-band bottom, its energy is below zero, so it would form until it had pushed the Fermi level back.", "Only the nearest neighbours are listed, so longer bonds may be left out. HSE06 often makes so wide a gap too narrow, by a few tenths of an eV or, in the widest, by over 2 eV, so levels may lie further from one edge or both than is given, and one just inside the true gap may be missed. The edges' error also passes into the formation energies of charged states, and of those with a shallow or localised carrier."]}, "run_times": {"this_property": ["Our DFT code, r²SCAN single point (16 atoms, 24 k-points): 13 s on 4 vCPUs (Intel Xeon).", "Our DFT code, r²SCAN single point (16 atoms, 90 k-points): 26 s on 16 vCPUs (Intel Xeon).", "Our DFT code, r²SCAN single point with band energies (16 atoms, 24 k-points, bands at 79 k-points): 21 s on 16 vCPUs (Intel Xeon).", "Our DFT code, r²SCAN single point with band energies, 2 runs (16 atoms): 25 s (48 k-points, bands at 4 k-points) and 28 s (24 k-points, bands at 15 k-points) on 4 vCPUs (Intel Xeon).", "Our DFT code, HSE06 single point with band energies (16 atoms, 24 k-points, bands at 3 k-points): 2.2 min on 16 vCPUs (Intel Xeon).", "Our DFT code, r²SCAN DFPT Γ-point phonons, permittivity and Born charges with their ground state (16 atoms, 40 k-points, 192-point k-mesh for the field's response in a reduced basis): 22 min on 16 vCPUs (Intel Xeon).", "pydefect, finite-size charge corrections, 13 runs: 2 to 3 s each on 4 vCPUs, summing to 29 s.", "Its runs, timed or not, include those on the perfect crystal, and any on an element, but not those behind its hull of competing phases."]}}